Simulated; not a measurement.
{"material": "amorphous Al₇₃Ca₁₆B₁₁ oxynitride with 7% N", "family": "silicate glasses and oxynitrides", "design": {"base": "Al", "second": "Ca", "second_percent": 16, "third": "B", "third_percent": 11, "fourth": null, "fourth_percent": 0, "nitrogen": 7}, "nominal_atomic_percent": {"Al": 30.78, "B": 4.64, "Ca": 6.75, "N": 4.05, "O": 53.79}, "method": "One cell of this glass, which learned potentials quenched from the melt and DFT then relaxed. One cell's values scatter about the glass's. Springs kept the hot anions from pairing. So fast a quench leaves more disorder than a real glass has, and the composition may really crystallise or unmix. VASP then calculated the cells in r²SCAN+rVV10 at one k-point, without spin. A cell counts as relaxed if no force is over 0.15 eV/Å. A learned potential proposes how the ions follow a strain or a field, and directions in which it slides are pinned. That can leave one cell's modulus a fifth too high. The moduli are Voigt's averages, an upper bound. Neighbours are counted within 1.32 times the cation's usual distance to its three nearest anions, and their means are over the cations. The mean bond length averages each kind of bond's median. The formation energy is from the elements' crystals and molecules, whose runs had their own cutoff and k-meshes, with no correction. The electrons' responses are plain r²SCAN's. The spectrum is of independent electrons on a finer mesh, with the empty bands raised by HSE06's shift. Tauc's line is fitted where α is 30,000 to 200,000 per cm, and no gap is given where it ends well below the cells' lowest transitions. The index is at 633 nm, from ε∞ in a finite field, with that spectrum's dispersion.", "check_against_measurements": {"summary": "Against measurements on dense films and bulk glasses of oxides and oxynitrides, this method's mean error, and its root-mean-square error in a change, were: density 1% low and 5% (45 cases); Young's modulus 18% low and 21% (29 cases); index 1% high and 3% (34 cases); dielectric constant κ 3% low and 37% (76 cases); Tauc gap 13% low and 23% (31 cases, and 1 with no value). Over amorphous materials of all sorts, they were 1% high and 2% for 50 bond lengths, and 1% high and 13% for 53 coordination numbers. No formation energy or thermal conductivity was compared.", "properties": {"density": {"bar": "met", "least_change_taken_as_resolved": "12%"}, "Young's modulus": {"bar": "missed, with an error in a change of 21% (23% among films), against a bar of 11% and 64% for predicting no change", "least_change_taken_as_resolved": "26%"}, "refractive index": {"bar": "missed, with an error in a change of 4.1% among films, against a bar of 3.5% and 19% for predicting no change", "least_change_taken_as_resolved": "7%"}, "dielectric constant κ": {"bar": "missed, with an error in a change of 37% (45% among films), against a bar of 15% and 90% for predicting no change", "least_change_taken_as_resolved": "57%"}, "Tauc gap": {"bar": "missed, with an error in a change of 23%, against a bar of 9% and 39% for predicting no change", "least_change_taken_as_resolved": "26%"}, "mean bond length": {"bar": "missed, with an error in a change of 2.7% among films, against a bar of 2% and 22% for predicting no change", "least_change_taken_as_resolved": "4%"}, "mean coordination number": {"bar": "missed, with an error in a change of 13% (15% among films), against a bar of 10% and 69% for predicting no change", "least_change_taken_as_resolved": "17%"}}}, "atoms_in_the_cell": {"Al": 31, "B": 5, "Ca": 7, "N": 4, "O": 55}, "density_g_per_cm3": 2.89, "youngs_modulus_gpa": 111.693, "mean_coordination": 4.442, "mean_bond_length_angstrom": 1.894, "formation_energy_ev_per_atom": -3.042, "static_dielectric_constant": 8.156, "refractive_index": 1.671, "tauc_gap_ev": 5.524, "bulk_modulus_gpa": 83.623, "shear_modulus_gpa": 43.719, "electronic_dielectric_constant": 2.747, "hse06_gap_between_levels_at_gamma_ev": 4.979, "failures": [], "structure_from_the_learned_potential": {"cubic_cell_side_angstrom": 10.662, "positions_angstrom": {"Al": [[8.651, 6.099, 1.227], [8.861, 1.359, 2.925], [1.771, 0.868, 9.68], [1.899, 3.433, 4.732], [2.14, 6.452, 4.102], [6.166, 7.0, 10.044], [8.59, 1.469, 8.611], [0.987, 1.768, 1.747], [1.842, 8.731, 8.477], [3.607, 7.216, 6.852], [9.639, 3.151, 10.399], [8.494, 5.069, 8.968], [9.973, 2.828, 6.87], [4.789, 3.437, 4.977], [0.285, 6.622, 10.365], [3.49, 2.61, 2.449], [2.533, 2.386, 7.17], [6.998, 10.131, 7.615], [3.1, 6.145, 9.558], [7.566, 0.292, 0.181], [6.658, 7.003, 7.284], [5.263, 4.695, 8.484], [7.293, 4.204, 6.371], [6.158, 2.029, 1.425], [5.644, 1.745, 7.093], [9.142, 10.534, 5.732], [7.729, 8.255, 4.949], [3.649, 10.615, 7.433], [2.157, 3.698, 10.257], [6.028, 8.061, 2.276], [5.337, 6.233, 4.66]], "B": [[3.12, 8.353, 2.515], [10.367, 8.088, 4.757], [7.82, 3.99, 2.452], [7.604, 8.679, 0.701], [0.062, 0.048, 7.87]], "Ca": [[1.807, 9.83, 5.04], [4.307, 10.494, 0.53], [0.27, 9.27, 1.421], [6.208, 0.298, 3.98], [9.722, 5.018, 4.262], [9.259, 8.619, 8.805], [4.508, 5.264, 1.615]], "N": [[9.902, 0.916, 7.092], [9.289, 3.351, 8.536], [8.065, 9.227, 6.455], [7.263, 7.288, 0.87]], "O": [[4.044, 3.91, 3.474], [3.675, 4.514, 9.185], [1.913, 2.282, 3.251], [7.305, 1.321, 7.384], [0.579, 3.018, 0.512], [3.605, 6.544, 5.201], [8.832, 4.67, 0.158], [0.193, 0.309, 9.227], [7.911, 10.433, 9.107], [7.797, 5.654, 7.287], [8.13, 5.312, 2.71], [2.844, 6.98, 2.582], [1.886, 2.485, 8.924], [9.244, 7.302, 4.655], [8.402, 0.82, 4.491], [2.46, 7.022, 8.189], [6.447, 9.459, 0.708], [6.583, 5.33, 9.515], [0.916, 3.061, 6.188], [2.356, 0.749, 6.467], [2.155, 9.251, 2.817], [1.644, 5.462, 10.328], [6.344, 7.326, 5.59], [4.086, 1.731, 7.897], [2.062, 0.763, 0.737], [6.028, 3.533, 7.449], [8.762, 9.355, 0.567], [5.364, 10.41, 7.111], [5.507, 1.925, 5.319], [6.002, 1.274, 10.546], [10.261, 9.461, 4.746], [4.988, 6.276, 7.536], [4.44, 6.864, 10.435], [3.256, 3.409, 0.935], [0.5, 9.439, 7.483], [6.737, 8.023, 8.693], [3.28, 3.475, 5.895], [6.987, 8.882, 3.498], [5.554, 6.549, 3.016], [8.827, 3.125, 2.801], [10.221, 6.877, 1.29], [10.358, 0.765, 2.28], [9.642, 6.437, 9.175], [8.807, 3.609, 5.769], [8.708, 1.675, 10.453], [6.594, 3.655, 1.914], [4.383, 8.805, 2.156], [0.971, 7.552, 4.831], [2.852, 10.191, 9.063], [4.749, 1.412, 2.333], [1.32, 4.931, 4.09], [0.96, 8.23, 9.978], [7.429, 0.918, 1.998], [3.165, 8.915, 6.827], [6.046, 4.686, 5.146]]}}, "structure_relaxed_by_dft": {"cubic_cell_side_angstrom": 10.658, "positions_angstrom": {"Al": [[8.651, 6.094, 1.223], [8.855, 1.361, 2.921], [1.774, 0.869, 9.684], [1.901, 3.432, 4.738], [2.14, 6.445, 4.101], [6.163, 7.008, 10.037], [8.602, 1.459, 8.609], [0.984, 1.773, 1.748], [1.848, 8.723, 8.464], [3.608, 7.21, 6.84], [9.632, 3.149, 10.388], [8.486, 5.069, 8.968], [9.965, 2.827, 6.862], [4.792, 3.435, 4.989], [0.287, 6.625, 10.371], [3.492, 2.609, 2.456], [2.532, 2.391, 7.174], [6.988, 10.108, 7.63], [3.098, 6.155, 9.557], [7.57, 0.291, 0.183], [6.659, 7.005, 7.27], [5.264, 4.698, 8.481], [7.299, 4.203, 6.364], [6.143, 2.025, 1.417], [5.647, 1.74, 7.1], [9.127, 10.53, 5.729], [7.723, 8.244, 4.935], [3.644, 10.612, 7.434], [2.166, 3.702, 10.254], [6.023, 8.067, 2.265], [5.339, 6.221, 4.639]], "B": [[3.116, 8.351, 2.518], [10.361, 8.079, 4.756], [7.807, 3.991, 2.442], [7.609, 8.677, 0.705], [0.07, 0.056, 7.854]], "Ca": [[1.789, 9.834, 5.047], [4.302, 10.48, 0.538], [0.267, 9.275, 1.43], [6.212, 0.299, 3.976], [9.714, 5.015, 4.243], [9.276, 8.618, 8.79], [4.492, 5.273, 1.613]], "N": [[9.895, 0.914, 7.084], [9.282, 3.353, 8.529], [8.048, 9.219, 6.448], [7.27, 7.286, 0.861]], "O": [[4.046, 3.91, 3.483], [3.683, 4.522, 9.199], [1.911, 2.287, 3.252], [7.301, 1.305, 7.397], [0.579, 3.019, 0.51], [3.611, 6.534, 5.191], [8.828, 4.662, 0.162], [0.201, 0.314, 9.218], [7.921, 10.415, 9.108], [7.795, 5.652, 7.283], [8.116, 5.315, 2.702], [2.837, 6.975, 2.576], [1.893, 2.488, 8.927], [9.235, 7.289, 4.649], [8.391, 0.816, 4.485], [2.462, 7.015, 8.177], [6.444, 9.454, 0.713], [6.586, 5.337, 9.509], [0.921, 3.053, 6.196], [2.348, 0.752, 6.473], [2.15, 9.253, 2.823], [1.642, 5.464, 10.322], [6.344, 7.313, 5.574], [4.086, 1.729, 7.894], [2.063, 0.767, 0.746], [6.026, 3.535, 7.439], [8.763, 9.37, 0.582], [5.357, 10.396, 7.125], [5.493, 1.911, 5.322], [5.998, 1.263, 10.536], [10.245, 9.456, 4.749], [4.99, 6.276, 7.533], [4.438, 6.882, 10.433], [3.258, 3.408, 0.943], [0.506, 9.43, 7.473], [6.732, 8.029, 8.681], [3.281, 3.479, 5.903], [6.999, 8.882, 3.482], [5.555, 6.551, 2.998], [8.817, 3.123, 2.799], [10.215, 6.88, 1.298], [10.353, 0.768, 2.281], [9.621, 6.45, 9.196], [8.808, 3.606, 5.755], [8.713, 1.664, 10.448], [6.581, 3.65, 1.9], [4.382, 8.808, 2.164], [0.975, 7.549, 4.831], [2.845, 10.184, 9.059], [4.745, 1.404, 2.338], [1.316, 4.927, 4.095], [0.967, 8.227, 9.971], [7.423, 0.922, 1.992], [3.163, 8.912, 6.821], [6.054, 4.679, 5.135]]}}, "run_times": ["melt and quench on the learned potential PET-MAD-S 1.6 (with VASP's single points, to correct its pressure), 6 runs (97 to 102 atoms): 5,254 to 6,479 s each on 4 vCPUs (AMD EPYC).", "r²SCAN+rVV10 relaxation in VASP, 6 runs (97 to 102 atoms): 223 to 808 s each on 16 vCPUs (AMD EPYC, Intel Xeon).", "r²SCAN response to a field in VASP, 4 runs (100 to 102 atoms): 791 to 1,341 s each on 16 vCPUs (AMD EPYC, Intel Xeon).", "r²SCAN+rVV10 force constants in VASP, 4 runs (100 to 102 atoms): 423 to 632 s each on 16 vCPUs (AMD EPYC, Intel Xeon).", "r²SCAN+rVV10 elastic constants in VASP, 6 runs (97 to 102 atoms): 592 to 1,063 s each on 16 vCPUs (AMD EPYC, Intel Xeon).", "HSE06 levels in VASP, 4 runs (100 to 102 atoms): 82 to 234 s each on 16 vCPUs (AMD EPYC, Intel Xeon).", "r²SCAN optical spectrum in VASP, 4 runs (100 to 102 atoms): 334 to 978 s each on 16 vCPUs (AMD EPYC)."]}